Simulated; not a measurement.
{"formula": "Ba4GaSbO8", "space_group": "Cmmm", "property": "orbital make-up of the electronic states", "method": {"name": "r²SCAN, with Löwdin's projections of the states", "program": "our DFT code", "known_error": "In our tests on 61 crystals, our DFT code and VASP agreed within 0.05 eV on a centre and 1 point on a share nine times in ten, but another choice of orbitals often changes a share by 10 to 60% of itself, and typically moves a centre by 0.1 eV, or by 0.3 for an early metal's d and 0.7 for a metal's p."}, "notes": ["Our DFT code projects the states on free atoms' orbitals, made orthogonal by Löwdin's method, and our own script averages over energy, so counts and shares are approximate.", "A shell's centre is the mean energy of the middle 80% of its filled states, over all its element's atoms, and its marks are the means around their 10% and 90% points. Its count includes its share of the bonds, so a formally empty shell has one too.", "What a shell has below the lowest energy that is counted, as in the 2s bands of N, O and F, is left out, so its count can be short.", "Energies are from the valence-band top, and states are counted down to −12 eV, or −17 for Ba 5p, Ga 4s and Sb 5s. A shell may have gaps between its marks, so its centre is a mean and needn't be a level. Weight in a distant band can pull a mark far out, and the centre too.", "The shares of the highest filled and the lowest empty state are means over any states that are degenerate with them. Those within 0.3 eV can differ, since a flatter band nearby can outweigh that state.", "The rest of the states lies in shells that aren't named, such as most elements' outer s, or in no orbital, as between the atoms. At the lowest empty state it is so large that the named shells are a poor description. Most metals' empty p shells aren't projected on, so their neighbours' counts and shares take in part of that weight.", "The empty d shell of Ba is projected on for the shares, and not for the counts.", "The d shell of Ba is wide enough to take in part of the neighbours' states, so its weight in the filled states can be too high.", "These states are calculated without spin–orbit coupling, which would split Ba 5p and Sb 5p.", "The remaining notes are on the crystal's structure and ground state.", "The gap in r²SCAN is typically 20 to 30% too narrow, by our tests."], "structure": {"cell": {"a": 5.8, "b": 13.136, "c": 5.794}, "sites": [["Ba", "4i", 0, 0.3535, 0], ["Ba", "4j", 0, 0.1435, 0.5], ["Ga", "2a", 0, 0, 0], ["Sb", "2c", 0.5, 0, 0.5], ["O", "4i", 0, 0.1468, 0], ["O", "4j", 0, 0.347, 0.5], ["O", "8o", 0.2566, 0, 0.2563]], "relaxed_in": "r²SCAN", "starting_structure": "a calculated one, made by putting other elements into a structure from the Materials Project or the Crystallography Open Database and relaxing it with the learned potential PET-OMat"}, "values": {"filled_shells": {"Ba 5p": {"electrons_per_atom": 5.9, "centre_eV": -10.62, "lower_mark_eV": -11.0, "upper_mark_eV": -9.6}, "Ga 4s": {"electrons_per_atom": 0.6, "centre_eV": -5.39, "lower_mark_eV": -11.5, "upper_mark_eV": -2.2}, "Ga 4p": {"electrons_per_atom": 0.8, "centre_eV": -3.41, "lower_mark_eV": -7.7, "upper_mark_eV": -1.5}, "Sb 5s": {"electrons_per_atom": 0.7, "centre_eV": -7.75, "lower_mark_eV": -8.8, "upper_mark_eV": -5.8}, "Sb 5p": {"electrons_per_atom": 1.1, "centre_eV": -4.32, "lower_mark_eV": -6.3, "upper_mark_eV": -2.5}, "O 2p": {"electrons_per_atom": 5.2, "centre_eV": -1.61, "lower_mark_eV": -4.7, "upper_mark_eV": -0.3}}, "shares_within_0.3_eV_of_the_valence_band_top_percent": {"O 2p": 92, "Ba 5d": 4, "the rest": 4}, "shares_within_0.3_eV_of_the_conduction_band_bottom_percent": {"O 2p": 26, "Sb 5s": 18, "Ga 4s": 11, "Ba 5d": 5, "the rest": 39}, "shares_of_the_highest_filled_state_percent": {"O 2p": 96, "Ba 5d": 1, "the rest": 3}, "shares_of_the_lowest_empty_state_percent": {"O 2p": 23, "Sb 5s": 17, "Ga 4s": 10, "Ba 5d": 5, "the rest": 45}}, "ground_state": {"method": "r²SCAN", "program": "our DFT code", "energy_above_hull_meV_per_atom": 0, "magnetic_order": "none"}, "notes_on_the_results": {"notes": ["The highest energy at which Ba 5p holds most of the states is −10.24 eV, and the next band begins 1.95 eV above that."]}, "run_times": {"this_property": ["Our DFT code, r²SCAN single point with density of states, 2 runs (14 atoms, 5×5×5 k-mesh, 1,210-point k-mesh for the density of states): 26 to 27 s each on 16 vCPUs (AMD EPYC).", "Of these, the runs added for the analysis of the shells (methods run: r²SCAN) used 6.9 vCPU-minutes.", "Of these, the runs added for the analysis of the band edges (methods run: r²SCAN) used 7.2 vCPU-minutes.", "A calculation may also rest on runs that weren't added for it."]}}